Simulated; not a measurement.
{"formula": "Zr6CrSi2", "space_group": "P-62m", "property": "electric field gradients and quadrupole couplings", "method": {"name": "r²SCAN", "program": "dft", "known_error": "In our tests on 74 crystals, none a known magnet or with a U, 83 quadrupole couplings lay typically 10% from the measured ones, but small ones can be far off, and in four salts with nearly degenerate d orbitals Fe's Mössbauer splittings were mostly 1.6 to 3 times too large."}, "notes": ["The gradients are for atoms at rest. Vzz is the tensor's principal value of largest size. A coupling is the size of eQVzz/h, for the isotope's tabulated quadrupole moment Q (Stone, IAEA, INDC(NDS)-0833, 2021). A site's number counts its element's sites in the structure's order.", "The remaining notes are on the crystal's structure and ground state.", "r²SCAN puts the magnetic metals Cr, Fe and Co too low in energy beside many of their compounds, so one that has been made can seem unstable, most of all where that element is among its competing phases.", "r²SCAN can give a metal moments that are too large, or that the real one lacks, and can choose the wrong order."], "caution": "Some of these results are doubtful; see the notes after them.", "values": {"sites": {"Zr1": {"Vzz_1e21_V_per_m2": -1.72, "asymmetry": 0.92, "isotope": "91Zr", "quadrupole_coupling_size_MHz": 7.32, "highest_NQR_line_MHz": 1.96}, "Zr2": {"Vzz_1e21_V_per_m2": 1.99, "asymmetry": 0.63, "isotope": "91Zr", "quadrupole_coupling_size_MHz": 8.46, "highest_NQR_line_MHz": 2.38}, "Cr": {"Vzz_1e21_V_per_m2": 4.55, "asymmetry": 0.08, "Vzz_axis": "along c", "isotope": "53Cr", "quadrupole_coupling_size_MHz": 16.5, "highest_NQR_line_MHz": 8.26}, "Si": {"Vzz_1e21_V_per_m2": 1.88, "asymmetry": 0.05}}}, "structure": {"cell": {"a": 7.476, "c": 3.706}, "sites": [["Zr", "3f", 0.41, 0, 0], ["Zr", "3g", 0.7437, 0, 0.5], ["Cr", "1a", 0, 0, 0], ["Si", "2d", "1/3", "2/3", 0.5]], "relaxed_in": "r²SCAN", "starting_structure": "a guess, made by putting other elements into a known structure and scaling its cell"}, "ground_state": {"method": "r²SCAN", "program": "dft", "energy_above_hull_meV_per_atom": 136, "magnetic_order": "antiferromagnetic"}, "notes_on_the_results": {"notes": ["By Löwdin's projections, Cr's d orbitals hold 5.14 electrons, and dxy + dx²−y² − (dxz + dyz)/2 − dz² is +0.01, with z along the axis of Vzz. These counts move charge from anions to cations, so they compare only between sites with like neighbours, and to about 0.03 electron. A positive imbalance makes Vzz more positive, but uneven p orbitals, which aren't counted, often outweigh it.", "At Zr1, Zr2 and Si, a coarser mesh of k-points may change the gradient by up to a quarter, or by 0.04 × 10²¹ V/m² where it is small.", "The gradients are those of the magnetic state, whose order, uneven filling of the orbitals or slight distortion can give a site a gradient or an asymmetry that the structure's symmetry forbids. Where it makes a site's atoms differ, the largest is given. Vzz runs from −1.72 to +1.48 at Zr1 and from +1.66 to +1.99 at Zr2. An NQR line leaves out the hyperfine field of that order, which would split it.", "Where the asymmetry is near 1, Vzz's sign and axis say little.", "The remaining notes are on the crystal's structure and ground state.", "Against the structure on which the magnetic orders were first compared, the lowest one's relaxation strains the crystal by up to 1.0%."]}, "run_times": {"this_property": ["r²SCAN single point with electric field gradients, 2 runs (18 atoms, spin-polarised): 63 s (245 k-points) and 3.0 min (576 k-points) on 16 vCPUs.", "r²SCAN single point (18 atoms, 384 k-points, spin-polarised): 5.6 min on 16 vCPUs (AMD EPYC).", "Together these used 2.6 vCPU-hours."]}}